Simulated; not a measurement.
{"formula": "Ag3AuSeS", "space_group": "I2_13", "property": "point defect", "of": {"defect": "Se vacancy"}, "method": {"name": "r²SCAN supercell at one k-point, searched from several starting structures in PBEsol, corrected for its size, and set against HSE06's band edges", "program": "VASP 6.6.1, with our DFT code for the band edges and the permittivity, and pydefect 0.10.1 for the correction", "known_error": "Seven anion vacancies' levels were 0.6 eV from measured ones on average; formation energies were 0.5 eV off for Schottky and Frenkel pairs, nearly all in halides, and a like calculation of neutral oxygen vacancies was 0.8 eV off."}, "notes": ["Charges from +2 to −2 were calculated, in a supercell of 48 atoms whose images lie 9.9 Å apart. There, at one mean-value k-point, away from Γ, VASP relaxed 14 defect structures with PBEsol, and then, with r²SCAN, the best at each charge that the defect held. A relaxation stops, often at its first step in the second functional, once it is predicted to gain under 4 meV more in the first or 8 meV in the second, and that gain is counted. One that runs out of steps may have up to 50 meV left. The size correction (after Kumagai and Oba) uses a static permittivity of 21, from our DFT code's perturbation theory with r²SCAN. That functional gives this crystal a direct gap of only 0.49 eV, so the permittivity is a rough one, from a coarse k-mesh that avoids the points of high symmetry.", "The remaining notes are on the crystal's structure and ground state.", "r²SCAN puts Cu's and Ag's filled d levels too high, so such a compound's gap is typically 0.6 to 1.1 eV too narrow, and can close."], "caution": "Some of these results are doubtful; see the notes after them.", "structure": {"cell": {"a": 9.905}, "sites": [["Ag", "12b", 0.3694, 0, 0.25], ["Ag", "12b", 0.8633, 0, 0.25], ["Au", "8a", 0.1245, 0.1245, 0.1245], ["Se", "8a", 0.4808, 0.4808, 0.4808], ["S", "8a", 0.2622, 0.2622, 0.2622]], "relaxed_in": "r²SCAN", "starting_structure": "a calculated one from the Materials Project"}, "values": {"host_band_gap_eV": 1.0, "stable_charges": [0], "transition_levels": [], "formation_energy_with_fermi_level_at_valence_band_top_eV": {"0": 0.94, "-1": 2.42}, "formation_energy_with_fermi_level_in_mid_gap_eV": 0.94, "growth_for_these_energies": {"favours_the_defect": "most", "chemical_potentials_from_elements_at_0_K_eV": {"Se": -0.32}, "in_equilibrium_with": ["solid Ag₂S from the Materials Project", "solid AgAuS from our own calculations", "solid Ag₃AuSe₂ from the Materials Project", "solid AgAu (structure by analogy)"]}, "opposite_growth": {"chemical_potentials_from_elements_at_0_K_eV": {"Se": -0.09}, "in_equilibrium_with": ["solid Ag₂S from the Materials Project", "solid AgAuS from our own calculations", "solid Ag₃AuSe₂ from the Materials Project", "solid AgAuS₂ (structure by analogy)"], "adds_to_formation_energy_eV": 0.23}}, "ground_state": {"method": "r²SCAN", "program": "our DFT code", "energy_above_hull_meV_per_atom": 5, "magnetic_order": "none"}, "notes_on_the_results": {"notes": ["Aligned by the mean electrostatic potential, HSE06's valence-band top lies 0.42 eV below r²SCAN's, and its conduction-band bottom 0.12 eV above r²SCAN's, whose gap is 0.46 eV with the supercell's settings. These values leave out spin–orbit coupling, which widens the ground state's gap by 0.02 eV. Unless it is said below, a deep level stays put while those edges move, so its depth changes by that edge's shift.", "The defect is neutral at every Fermi level, with no level in the gap. No negative state was found to be stable in the gap (though the crossing (0/−1) lies only 0.47 eV inside the conduction band).", "At a charge of 0, one Au atom nearby moves 1.6 Å towards the site, and then has 9 Ag at 2.84 to 3.03 Å.", "These energies put the crystal 5 meV per atom above its competing phases of other formulas, which is within the functional's error, so it is taken as level with them, which narrows the chemical potentials' range or fixes them.", "With the Fermi level at the valence-band top, the formation energy is 3.97 eV at a charge of −2. By these runs that charge is never stable, and in a larger cell the defect may not keep it.", "At a charge of −1, where it isn't stable, the last carriers may be the band's own, which only so small a cell holds near the defect. Only the nearest neighbours are listed, so longer bonds may be left out."]}, "run_times": {"this_property": ["Our DFT code, HSE06 single point with band energies (24 atoms, 32 k-points, bands at 1 k-point): 2.5 min on 32 vCPUs (Intel Xeon).", "Our DFT code, r²SCAN single point with band energies (24 atoms, 32 k-points, bands at 4 k-points): 40 s on 4 vCPUs (Intel Xeon).", "Our DFT code, r²SCAN DFPT permittivity and Born charges with their ground state (24 atoms, 3×3×3 k-mesh): 20 min on 16 vCPUs (Intel Xeon).", "Our DFT code, r²SCAN DFPT Γ-point phonons with their ground state (24 atoms, 3×3×3 k-mesh): 68 min on 16 vCPUs (AMD EPYC).", "pydefect, finite-size charge corrections, 14 runs: 2 s each on 4 vCPUs, summing to 28 s.", "Its runs, timed or not, include those on the perfect crystal, and any on an element, but not those behind its hull of competing phases."]}}